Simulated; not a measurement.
{"formula": "IrSn4", "space_group": "I4_1/acd", "property": "vacancy", "of": {"defect": "Ir vacancy", "charge": 0}, "method": {"name": "r²SCAN supercell, relaxed in a fixed cell", "program": "dft", "known_error": "In 25 pure metals the vacancy's energy was 0.3 eV from the measured one on average and up to 1.1 eV off; no alloy or metallic compound was checked, and of magnetic compounds only two oxides, whose O vacancies were 0.3 and 0.9 eV too high."}, "notes": ["It is in a supercell of 80 atoms that repeats every 12.4 Å.", "In the compound the chemical potential of Ir is at most its element's, and wherever it is lower, the vacancy costs less by as much.", "The values leave out spin–orbit coupling.", "The remaining notes are on the crystal's structure and ground state.", "A real form can lie above another if it is made at high pressure or temperature. DFT can also misrank two forms, as r²SCAN puts rutile above anatase, and hcp Co above bcc.", "r²SCAN puts grey tin, the reference for Sn, about 0.1 eV per atom too far below white tin, the metal (against the real difference in Mehl et al., arXiv:2010.07168). So a metal's formation energy can be about 0.1 eV too high for each Sn atom, as our fit to measured intermetallics also finds, with a wide scatter. That changes its energy above the hull only where elemental Sn is a competing phase."], "caution": "The crystal's structure or ground state is in some doubt; see the notes after the results.", "values": {"formation_energy_with_its_atom_put_in_its_element_eV": 2.24, "the_same_with_no_atom_moved_eV": 2.34, "element_as": "fcc Ir (space group Fm-3m)", "change_of_net_moment_muB": 0.0}, "structure": {"origin_choice": 2, "cell": {"a": 6.331, "c": 23.149}, "sites": [["Ir", "8b", 0, 0.25, 0.125], ["Sn", "32g", 0.1767, 0.0743, 0.4386]], "relaxed_in": "r²SCAN", "starting_structure": "a measured one from the Crystallography Open Database"}, "ground_state": {"method": "r²SCAN", "program": "dft", "energy_above_hull_meV_per_atom": 29, "magnetic_order": "none"}, "notes_on_the_results": {"notes": ["Relaxing moves the nearest atoms: 8 Sn by 0.05 Å inwards on average.", "A learned potential (PET-OMat) gave DFT its first guess, and found no other low minimum by pushing the atoms around this vacancy.", "The remaining notes are on the crystal's structure and ground state.", "Another structure of this formula, one built by analogy with a form of RhSn₄, in space group P3_121, lies 16 meV per atom below the crystal."]}, "run_times": {"this_property": ["The learned potential PET-OMat, relaxations of a supercell with a vacancy (79 atoms, 1 defect position): 54 s on 16 vCPUs (AMD EPYC).", "r²SCAN relaxation in a fixed cell, 2 runs (12 k-points, 5 steps): 1.7 min (79 atoms) and 1.7 min (80 atoms) on 16 vCPUs (AMD EPYC).", "r²SCAN single point, 5 runs: from 47 s (20 atoms, 400 k-points) to 5.7 min (79 atoms, 100 k-points) on 16 vCPUs (AMD EPYC), summing to 12 min.", "r²SCAN single point (20 atoms, 48 k-points): 31 s on 4 vCPUs (AMD EPYC).", "Together these used 4.3 vCPU-hours.", "Its runs, timed or not, include those on the perfect crystal, but not any shared ones behind its element's energy."]}}